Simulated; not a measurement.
{"formula": "Ni4Rh2Pt3", "space_group": "C2/m", "property": "orbital make-up of the electronic states", "method": {"name": "r²SCAN, with Löwdin's projections of the states", "program": "our DFT code", "known_error": "In our tests on 61 crystals, our DFT code and VASP agreed within 0.05 eV on a centre and 1 point on a share nine times in ten, but another choice of orbitals often changes a share by 10 to 60% of itself, and typically moves a centre by 0.1 eV, or by 0.3 for an early metal's d and 0.7 for a metal's p."}, "notes": ["Our DFT code projects the states on free atoms' orbitals, made orthogonal by Löwdin's method, and our own script averages over energy, so counts and shares are approximate.", "A shell's centre is the mean energy of the middle 80% of its filled states, over all its element's atoms, and its marks are the means around their 10% and 90% points. Its count includes its share of the bonds, so a formally empty shell has one too.", "Energies are from the Fermi level, and states are counted down to −12 eV. A shell may have gaps between its marks, so its centre is a mean and needn't be a level. Weight in a distant band can pull a mark far out, and the centre too.", "Densities of states are of both spins, and are converged to about 5%, except beside narrow peaks and in dips. Those at the Fermi level are averaged over about 0.1 eV, so beside a steep edge they take in its tail.", "The rest of the states lies in shells that aren't named, such as most elements' outer s, or in no orbital, as between the atoms. Most metals' empty p shells aren't projected on, so their neighbours' counts and shares take in part of that weight.", "These states are calculated without spin–orbit coupling, which would split Pt 5d.", "The remaining notes are on the crystal's structure and ground state.", "The magnetic orders were compared without spin–orbit coupling, which is strong on Rh, and can change which is lowest.", "r²SCAN can give a metal moments that are too large, or that the real one lacks, and can choose the wrong order."], "values": {"filled_shells": {"Ni 3d": {"electrons_per_atom": 8.7, "centre_eV": -2.2, "lower_mark_eV": -4.4, "upper_mark_eV": -0.7}, "Rh 4d": {"electrons_per_atom": 8.2, "centre_eV": -3.01, "lower_mark_eV": -5.8, "upper_mark_eV": -0.7}, "Pt 5d": {"electrons_per_atom": 9.0, "centre_eV": -3.81, "lower_mark_eV": -6.0, "upper_mark_eV": -1.0}}, "states_at_the_fermi_level_per_eV_per_atom": 0.95, "mean_states_per_eV_per_atom_in_ranges_from_the_fermi_level": {"−1.5 to 0 eV": 1.51, "−0.3 to 0 eV": 0.92, "0 to 0.3 eV": 1.06, "0 to 1.5 eV": 0.72}, "shares_at_the_fermi_level_percent": {"Ni 3d": 49, "Rh 4d": 23, "Pt 5d": 20, "the rest": 8}, "states_at_the_fermi_level_per_eV_per_atom_of_its_element": {"Ni 3d": 1.05, "Rh 4d": 0.99, "Pt 5d": 0.57}}, "structure": {"cell": {"a": 11.281, "b": 3.725, "c": 5.909, "beta": 108.09}, "sites": [["Ni", "4i", 0.2219, 0, 0.3332], ["Ni", "4i", 0.4418, 0, 0.6682], ["Rh", "4i", 0.3318, 0, 0.9966], ["Pt", "2a", 0, 0, 0], ["Pt", "4i", 0.1145, 0, 0.6545]], "relaxed_in": "r²SCAN", "starting_structure": "a calculated one from the Alexandria database"}, "ground_state": {"method": "r²SCAN", "program": "our DFT code", "energy_above_hull_meV_per_atom": 35, "magnetic_order": "ferromagnetic"}, "notes_on_the_results": {"notes": ["Within 1.5 eV of the Fermi level the density of states, per eV and atom and averaged over about 0.1 eV, is highest (2.07) at −1.15 eV. Within 1.5 eV of the Fermi level it is lowest (0.29) at the upper end of that range."]}, "run_times": {"this_property": ["Our DFT code, r²SCAN single point with density of states (9 atoms, 700 k-points, 4,332-point k-mesh for the density of states, spin-polarised): 6.0 min on 16 vCPUs (Intel Xeon)."]}}